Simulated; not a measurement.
{"formula": "LiClO4", "space_group": "Pnma", "property": "Seebeck coefficient against doping and temperature", "of": {"carriers": "electrons"}, "method": {"name": "Boltzmann equation at a constant relaxation time, on r²SCAN's bands with spin–orbit coupling", "program": "The DFT code and BoltzTraP2 26.3.1", "known_error": "In our only tests with gaps over 1 eV in r²SCAN, on three oxides and TiCoSb, whose gaps reach 2.2 eV, it fell short of all 14 measured coefficients, typically by a third. Our checks add no k-points between the lines that a note describes, so a value can occasionally be off by several times what they show, above all where many bands cross near an edge, as in a supercell."}, "notes": ["Each mass is that of one parabolic band with as many electrons and the same conductivity or Seebeck coefficient.", "The values without an axis are for grains of all orientations side by side.", "While one sign of carrier conducts, the coefficient depends on how the relaxation time changes with energy, and not on its length. The second set of values has scattering in proportion to the density of states, which in doped crystals missed measurements by more, nearly always falling short, and sometimes had the wrong sign.", "The highest power factor is sought among the dopings of 10¹⁷ to 10²¹ per cm³ that give the coefficient the carriers' own sign, and leave the Fermi level within 0.5 eV of the gap.", "Doping only moves the Fermi level in the static crystal's bands, which is crude at 10²¹ per cm³. Phonon drag and polarons are left out, and whether the crystal can be so doped or so heated isn't calculated.", "The remaining notes are on the crystal's structure and ground state.", "The gap in r²SCAN is typically 20 to 30% too narrow, by our tests."], "caution": "The crystal's structure or ground state is in some doubt; see the notes after the results.", "values": {"net_doping_per_cm3": [1e+18, 1e+19, 1e+20, 1e+21], "seebeck_coefficient_microvolt_per_K": {"300 K": [-474, -279, -111, -29], "600 K": [-567, -370, -184, -63], "900 K": [-626, -428, -237, -95]}, "seebeck_coefficient_with_scattering_by_density_of_states_microvolt_per_K": {"300 K": [-426, -232, -74, -1], "600 K": [-512, -316, -133, -8], "900 K": [-562, -365, -174, -22]}, "seebeck_coefficient_by_axis_microvolt_per_K": {"a": {"300 K": [-476, -281, -113, -34], "600 K": [-572, -375, -190, -72], "900 K": [-634, -437, -247, -106]}, "b": {"300 K": [-472, -277, -108, -21], "600 K": [-560, -363, -176, -43], "900 K": [-612, -414, -222, -68]}, "c": {"300 K": [-473, -278, -110, -29], "600 K": [-566, -369, -183, -63], "900 K": [-625, -428, -237, -99]}}, "conductivity_over_relaxation_time_1e18_per_ohm_m_s": {"300 K": [0.032, 0.32, 3.0, 22], "600 K": [0.03, 0.29, 2.8, 21], "900 K": [0.027, 0.27, 2.6, 20]}, "conductivity_over_relaxation_time_by_axis_1e18_per_ohm_m_s": {"a": {"300 K": [0.039, 0.39, 3.8, 31], "600 K": [0.038, 0.38, 3.7, 31], "900 K": [0.036, 0.35, 3.5, 30]}, "b": {"300 K": [0.028, 0.28, 2.6, 16], "600 K": [0.025, 0.25, 2.4, 15], "900 K": [0.022, 0.22, 2.1, 13]}, "c": {"300 K": [0.028, 0.28, 2.6, 19], "600 K": [0.026, 0.26, 2.5, 18], "900 K": [0.024, 0.23, 2.3, 18]}}, "fermi_level_above_the_conduction_band_bottom_eV": {"300 K": [-0.08, -0.01, 0.08, 0.35], "600 K": [-0.21, -0.09, 0.05, 0.33], "900 K": [-0.37, -0.19, 0.0, 0.31]}, "conductivity_mass_in_electron_masses": {"300 K": [0.89, 0.89, 0.93, 1.3], "600 K": [0.95, 0.96, 0.99, 1.3], "900 K": [1.0, 1.0, 1.1, 1.4]}, "seebeck_mass_in_electron_masses": {"300 K": [0.86, 0.86, 0.88, 0.98], "600 K": [0.89, 0.89, 0.9, 1.1], "900 K": [0.93, 0.93, 0.95, 1.1]}, "highest_power_factor_over_relaxation_time_1e10_W_per_m_K2_s": {"300 K": null, "600 K": 10, "900 K": null}, "doping_at_that_power_factor_per_cm3": {"300 K": null, "600 K": 2e+20, "900 K": null}, "seebeck_coefficient_at_that_power_factor_microvolt_per_K": {"300 K": null, "600 K": -137, "900 K": null}, "gap_of_these_bands_eV": 7.0}, "structure": {"cell": {"a": 8.653, "b": 6.776, "c": 4.826}, "sites": [["Li", "4a", 0, 0, 0], ["Cl", "4c", 0.1823, 0.25, 0.4642], ["O", "4c", 0.1301, 0.25, 0.7487], ["O", "4c", 0.3508, 0.25, 0.4545], ["O", "8d", 0.128, 0.0746, 0.3274]], "relaxed_in": "r²SCAN", "starting_structure": "a measured one from the Crystallography Open Database"}, "ground_state": {"method": "r²SCAN", "program": "dft", "energy_above_hull_meV_per_atom": 64, "magnetic_order": "none"}, "notes_on_the_results": {"notes": ["The bands have a gap of 7.00 eV, against a gap of 7.00 eV without spin–orbit coupling.", "Within 0.3 eV of their bottom, the conduction bands have minima at Γ (one valley).", "The sums count the calculated bands' states within 1.2 eV of the band edges, with BoltzTraP2's limit on the Fermi function's argument (fd._FD_XMAX) set to 60. For the second set, our script finds the mean squared velocity at each energy in bins of 0.005 meV, on up to eight randomly shifted k-meshes.", "BoltzTraP2 interpolated the bands from 300 k-points that symmetry leaves distinct, and misses further points near the edges by about 1 meV. The crystal's lattice planes lie up to 8.7 Å apart, so each k-point near a band edge was put on a line of 12 across the zone, at right angles to those planes. As a check, the sums were repeated with lines of half as many, and with a Fourier series that is smoother from one line to the next, each time with other random shifts. That changes the given tables of Seebeck coefficients and conductivities by 5% or less, with a coefficient's size taken as at least 86 μV/K and at most 500. Any that it changes by over 5%, or doesn't give, is null, as is an axis's coefficient wherever its conductivity is. So is any mass or power factor that rests on one, or itself changes by over 10%, or whose best doping isn't settled.", "The remaining notes are on the crystal's structure and ground state.", "Learned potentials relaxed some other structures of this formula and put them higher, and DFT didn't calculate them, so one may still be lower."]}, "run_times": {"this_property": ["r²SCAN+SOC single point with band energies, 3 runs (24 atoms, 36 k-points): from 10 s (bands at 4 k-points) to 43 s (bands at 87 k-points) on 16 vCPUs, summing to 68 s.", "r²SCAN+SOC single point with band energies (24 atoms, 36 k-points, bands at 211 k-points): 2.8 min on 16 vCPUs (Intel Xeon).", "BoltzTraP2, band interpolation and Boltzmann transport, 3 runs (24 atoms, 17 bands): from 30 s (300 irreducible k-points) to 34 s (165 irreducible k-points) on 4 vCPUs (AMD EPYC), summing to 97 s.", "BoltzTraP2, band interpolation and search for valleys (24 atoms, 17 bands, 95 irreducible k-points): 3 s on 4 vCPUs (AMD EPYC).", "Together these used 70 vCPU-minutes."]}}